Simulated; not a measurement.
{"formula": "La5Ni2Ag", "space_group": "I4/mcm", "property": "plasma frequency and Fermi velocity", "method": {"name": "r²SCAN", "program": "The DFT code and BoltzTraP2 26.3.1", "known_error": "In our tests on 28 metals, its plasma frequencies missed the measured ones by 13% in the median and were mostly too high, most of all in the magnets Fe and FeSn, at 1.7 and 2.6 times the measured."}, "notes": ["BoltzTraP2 interpolated the bands from 2326 irreducible k-points. The sums over the Fermi surface are at 300 K, without spin–orbit coupling. The plasma frequency is Drude's, unscreened. All electrons are taken to have one mean free path λ, which isn't calculated. Correlations that make electrons heavier are left out.", "These are the figures of the magnetic order that is given, and can change much with that order."], "caution": "The crystal's structure or ground state is in some doubt; see the notes after the results.", "values": {"plasma_frequency_eV": 2.31, "rms_fermi_velocity_1e5_m_per_s": 2.43, "resistivity_times_mean_free_path_1e-16_ohm_m2": 25.2, "lowest_plasma_frequency_eV": 2.3, "highest_plasma_frequency_eV": 2.32, "resistivity_times_mean_free_path_along_best_axis_1e-16_ohm_m2": 24.6, "resistivity_times_mean_free_path_along_worst_axis_1e-16_ohm_m2": 25.4, "spin_polarisation_of_current_percent": 2}, "structure": {"cell": {"a": 8.063, "c": 13.531}, "sites": [["La", "4c", 0, 0, 0], ["La", "16l", 0.1589, 0.6589, 0.1367], ["Ni", "8h", 0.3805, 0.8805, 0], ["Ag", "4a", 0, 0, 0.25]], "relaxed_in": "r²SCAN", "starting_structure": "a calculated one from the Alexandria database"}, "ground_state": {"method": "r²SCAN", "program": "dft", "energy_above_hull_meV_per_atom": 27, "magnetic_order": "ferromagnetic"}, "notes_on_the_results": {"notes": ["The plasma frequency is 2.30 eV in the ab plane and 2.32 along c, with a root mean square of 2.31.", "The resistivity times λ is 25.4 × 10⁻¹⁶ Ω m² in the ab plane and 24.6 along c, with a harmonic mean of 25.2.", "The mean plasma frequency is 1.65 eV for the majority spin and 1.61 eV for the minority spin, which add in squares. In these sums the two spins have 0.45 and 0.49 states per eV and atom, with root-mean-square velocities of 2.51 and 2.36 × 10⁵ m/s. With one relaxation time, the current's spin polarisation is 2%, in favour of the majority spin.", "The remaining notes are on the crystal's structure and ground state.", "DFT often gives a metal weak moments that the real one lacks, so this one's may not be real."]}, "run_times": {"this_property": ["r²SCAN single point with band energies, 17 runs (16 atoms, 200 k-points, spin-polarised): from 33 s (bands at 59 k-points) to 2.2 min (bands at 426 k-points) on 16 vCPUs, summing to 24 min.", "BoltzTraP2, band interpolation and Boltzmann transport, 6 runs (16 atoms, 23 bands): from 4 s (59 irreducible k-points) to 63 s (2,326 irreducible k-points) on 4 vCPUs (AMD EPYC), summing to 1.7 min.", "Together these used 6.5 vCPU-hours."]}}